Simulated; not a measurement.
{"formula": "Pd5Bi", "space_group": "Cmme", "property": "plasma frequency and Fermi velocity", "method": {"name": "r²SCAN", "program": "The DFT code and BoltzTraP2 26.3.1", "known_error": "In our tests on 28 metals, its plasma frequencies missed the measured ones by 13% in the median and were mostly too high, most of all in the magnets Fe and FeSn, at 1.7 and 2.6 times the measured."}, "notes": ["BoltzTraP2 interpolated the bands from 3468 irreducible k-points. The sums over the Fermi surface are at 300 K, without spin–orbit coupling. The plasma frequency is Drude's, unscreened. All electrons are taken to have one mean free path λ, which isn't calculated. Correlations that make electrons heavier are left out."], "caution": "The crystal's structure or ground state is in some doubt; see the notes after the results.", "structure": {"cell": {"a": 5.729, "b": 7.899, "c": 8.686}, "sites": [["Pd", "4a", 0.25, 0, 0], ["Pd", "4g", 0, 0.25, 0.1731], ["Pd", "4g", 0, 0.25, 0.4945], ["Pd", "8l", 0.25, 0, 0.3392], ["Bi", "4g", 0, 0.25, 0.8231]], "relaxed_in": "r²SCAN", "starting_structure": "a calculated one, made by putting other elements into a structure from the Materials Project or the Crystallography Open Database and relaxing it with the learned potential PET-OMat"}, "values": {"plasma_frequency_eV": 3.78, "rms_fermi_velocity_1e5_m_per_s": 4.01, "resistivity_times_mean_free_path_1e-16_ohm_m2": 15.2, "lowest_plasma_frequency_eV": 3.57, "highest_plasma_frequency_eV": 4.13, "resistivity_times_mean_free_path_along_best_axis_1e-16_ohm_m2": 13.0, "resistivity_times_mean_free_path_along_worst_axis_1e-16_ohm_m2": 18.1}, "ground_state": {"method": "r²SCAN", "program": "dft", "energy_above_hull_meV_per_atom": 10, "magnetic_order": "none"}, "notes_on_the_results": {"notes": ["The plasma frequency is 4.13 eV along b, 3.61 along a and 3.57 along c, with a root mean square of 3.78. On their own k-mesh, these sums have 0.56 states per eV and atom at the Fermi level.", "The resistivity times λ is 13.0 × 10⁻¹⁶ Ω m² along b, 15.4 along a and 18.1 along c, with a harmonic mean of 15.2.", "The remaining notes are on the crystal's structure and ground state.", "The crystal lies 10 meV per atom above another structure of this formula, one from Alexandria in space group C2/m."]}, "run_times": {"this_property": ["r²SCAN single point with band energies, 14 runs (12 atoms, 256 k-points): from 9 s (bands at 80 k-points) to 47 s (bands at 320 k-points) on 16 vCPUs, summing to 6.6 min.", "BoltzTraP2, band interpolation and Boltzmann transport, 4 runs (12 atoms, 11 bands): from 5 s (80 irreducible k-points) to 11 s (1,296 irreducible k-points) on 4 vCPUs (Intel Xeon), summing to 27 s.", "BoltzTraP2, band interpolation and Boltzmann transport (12 atoms, 11 bands, 3,468 irreducible k-points): 45 s on 32 vCPUs (AMD EPYC).", "Together these used 2.2 vCPU-hours."]}}